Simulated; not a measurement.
{"material": "amorphous Hf₅₇Si₂₃Ti₁₃Al₇ oxide", "family": "amorphous high-κ oxides", "design": {"base": "Hf", "second": "Al", "second_percent": 7, "third": "Si", "third_percent": 23, "fourth": "Ti", "fourth_percent": 13, "nitrogen": 0}, "nominal_atomic_percent": {"Al": 2.36, "Hf": 19.22, "O": 66.27, "Si": 7.76, "Ti": 4.38}, "method": "One cell of this glass, which learned potentials quenched from the melt and DFT then relaxed. One cell's values scatter about the glass's. Springs kept the hot anions from pairing. So fast a quench leaves more disorder than a real glass has, and the composition may really crystallise or unmix. VASP then calculated the cells in r²SCAN+rVV10 at one k-point, without spin. A cell counts as relaxed if no force is over 0.15 eV/Å. A learned potential proposes how the ions follow a strain or a field, and directions in which it slides are pinned. That can leave one cell's modulus a fifth too high. The moduli are Voigt's averages, an upper bound. Neighbours are counted within 1.32 times the cation's usual distance to its three nearest anions, and their means are over the cations. The mean bond length averages each kind of bond's median. The formation energy is from the elements' crystals and molecules, whose runs had their own cutoff and k-meshes, with no correction. The electrons' responses are plain r²SCAN's. The spectrum is of independent electrons on a finer mesh, with the empty bands raised by HSE06's shift. Tauc's line is fitted where α is 30,000 to 200,000 per cm, and no gap is given where it ends well below the cells' lowest transitions. The index is at 633 nm, from ε∞ in a finite field, with that spectrum's dispersion.", "check_against_measurements": {"summary": "Against measurements on dense films and bulk glasses of oxides and oxynitrides, this method's mean error, and its root-mean-square error in a change, were: density 1% low and 5% (45 cases); Young's modulus 18% low and 21% (29 cases); index 1% high and 3% (34 cases); dielectric constant κ 3% low and 37% (76 cases); Tauc gap 13% low and 23% (31 cases, and 1 with no value). Over amorphous materials of all sorts, they were 1% high and 2% for 50 bond lengths, and 1% high and 13% for 53 coordination numbers. No formation energy or thermal conductivity was compared.", "properties": {"density": {"bar": "met", "least_change_taken_as_resolved": "12%"}, "Young's modulus": {"bar": "missed, with an error in a change of 21% (23% among films), against a bar of 11% and 64% for predicting no change", "least_change_taken_as_resolved": "26%"}, "refractive index": {"bar": "missed, with an error in a change of 4.1% among films, against a bar of 3.5% and 19% for predicting no change", "least_change_taken_as_resolved": "7%"}, "dielectric constant κ": {"bar": "missed, with an error in a change of 37% (45% among films), against a bar of 15% and 90% for predicting no change", "least_change_taken_as_resolved": "57%"}, "Tauc gap": {"bar": "missed, with an error in a change of 23%, against a bar of 9% and 39% for predicting no change", "least_change_taken_as_resolved": "26%"}, "mean bond length": {"bar": "missed, with an error in a change of 2.7% among films, against a bar of 2% and 22% for predicting no change", "least_change_taken_as_resolved": "4%"}, "mean coordination number": {"bar": "missed, with an error in a change of 13% (15% among films), against a bar of 10% and 69% for predicting no change", "least_change_taken_as_resolved": "17%"}}}, "atoms_in_the_cell": {"Al": 2, "Hf": 20, "O": 67, "Si": 8, "Ti": 4}, "density_g_per_cm3": 6.73, "youngs_modulus_gpa": 112.725, "mean_coordination": 5.441, "mean_bond_length_angstrom": 1.984, "formation_energy_ev_per_atom": -3.437, "static_dielectric_constant": 12.976, "refractive_index": 1.954, "tauc_gap_ev": 4.344, "bulk_modulus_gpa": 89.364, "shear_modulus_gpa": 43.7, "electronic_dielectric_constant": 3.711, "hse06_gap_between_levels_at_gamma_ev": 4.439, "failures": [], "structure_from_the_learned_potential": {"cubic_cell_side_angstrom": 10.84, "positions_angstrom": {"Al": [[8.078, 7.091, 4.028], [5.529, 2.437, 8.331]], "Hf": [[2.116, 1.98, 8.354], [7.142, 2.89, 2.358], [4.315, 1.536, 0.528], [0.396, 2.029, 0.18], [3.574, 6.787, 0.478], [8.435, 3.287, 8.556], [7.44, 0.127, 7.407], [7.98, 10.113, 3.462], [4.401, 7.097, 8.154], [0.93, 1.866, 4.065], [1.182, 7.98, 8.199], [6.298, 4.837, 5.829], [8.123, 0.677, 10.58], [10.692, 9.5, 5.106], [6.681, 8.881, 0.736], [8.335, 5.536, 0.701], [5.06, 7.185, 3.163], [2.015, 6.904, 5.241], [3.096, 3.86, 6.103], [8.704, 2.014, 5.062]], "O": [[4.742, 5.661, 10.003], [7.587, 0.225, 5.343], [5.128, 3.097, 10.073], [8.899, 3.868, 2.025], [4.572, 0.265, 9.946], [1.193, 8.371, 4.067], [1.63, 5.092, 5.799], [6.478, 6.202, 4.283], [2.243, 7.575, 1.903], [4.683, 9.076, 8.077], [7.117, 1.679, 9.001], [1.662, 2.458, 6.488], [1.508, 5.805, 0.318], [8.339, 9.926, 1.316], [9.316, 2.501, 10.204], [9.963, 5.193, 10.499], [4.862, 3.51, 5.031], [7.001, 8.264, 3.025], [1.303, 9.983, 1.43], [2.761, 2.823, 4.144], [7.392, 9.026, 7.124], [0.683, 2.174, 2.131], [10.128, 0.369, 0.358], [2.49, 1.863, 10.656], [4.551, 5.478, 6.798], [9.039, 10.657, 8.721], [2.877, 7.509, 9.454], [4.95, 2.686, 2.439], [6.319, 7.15, 8.625], [7.521, 7.23, 0.271], [1.69, 10.795, 4.089], [10.26, 3.272, 4.398], [4.674, 0.917, 4.343], [10.326, 0.721, 5.054], [4.383, 5.8, 1.952], [0.214, 7.469, 6.332], [3.844, 2.964, 7.827], [0.355, 9.231, 9.569], [7.325, 4.654, 9.701], [6.494, 4.534, 1.104], [0.705, 6.094, 8.581], [0.45, 1.037, 8.99], [7.619, 6.319, 6.599], [1.035, 3.624, 9.592], [9.602, 4.471, 7.432], [8.89, 8.601, 4.75], [5.415, 0.724, 7.543], [10.536, 7.696, 1.174], [4.086, 9.166, 3.605], [0.549, 5.656, 2.805], [10.053, 9.939, 3.066], [2.755, 7.713, 6.896], [8.719, 6.235, 2.587], [9.118, 7.313, 8.189], [0.262, 9.847, 7.157], [8.218, 1.347, 3.133], [3.643, 0.252, 2.019], [6.916, 10.0, 9.998], [9.34, 5.896, 4.896], [3.732, 6.6, 4.441], [7.383, 3.514, 4.474], [6.733, 1.656, 0.842], [4.801, 8.222, 1.113], [2.864, 0.19, 8.021], [6.58, 3.573, 7.406], [8.658, 1.872, 7.039], [6.138, 10.49, 2.503]], "Si": [[0.886, 6.717, 1.616], [4.705, 10.615, 3.171], [4.33, 2.451, 3.906], [5.854, 4.525, 10.419], [4.363, 10.582, 8.401], [10.633, 10.437, 8.627], [0.589, 5.15, 9.879], [7.569, 7.559, 7.737]], "Ti": [[10.354, 9.585, 1.305], [9.666, 6.131, 6.813], [9.829, 4.857, 3.415], [2.212, 9.537, 2.875]]}}, "structure_relaxed_by_dft": {"cubic_cell_side_angstrom": 10.805, "positions_angstrom": {"Al": [[8.061, 7.082, 4.006], [5.51, 2.444, 8.298]], "Hf": [[2.085, 1.999, 8.314], [7.129, 2.888, 2.343], [4.304, 1.532, 0.542], [0.406, 2.035, 0.208], [3.556, 6.764, 0.473], [8.425, 3.281, 8.525], [7.398, 0.116, 7.406], [7.956, 10.088, 3.453], [4.385, 7.08, 8.119], [0.922, 1.862, 4.119], [1.193, 7.981, 8.173], [6.284, 4.837, 5.814], [8.106, 0.683, 10.545], [10.672, 9.463, 5.092], [6.637, 8.873, 0.718], [8.316, 5.526, 0.676], [5.04, 7.159, 3.155], [2.008, 6.877, 5.212], [3.085, 3.869, 6.063], [8.65, 2.004, 5.06]], "O": [[4.712, 5.643, 9.958], [7.523, 0.227, 5.329], [5.106, 3.082, 10.038], [8.902, 3.843, 1.981], [4.542, 0.221, 9.954], [1.199, 8.335, 4.041], [1.586, 5.072, 5.789], [6.466, 6.221, 4.302], [2.227, 7.549, 1.897], [4.675, 9.054, 8.021], [7.095, 1.689, 8.981], [1.645, 2.432, 6.422], [1.502, 5.781, 0.301], [8.301, 9.911, 1.293], [9.291, 2.497, 10.183], [9.924, 5.166, 10.405], [4.867, 3.502, 5.021], [6.981, 8.242, 2.988], [1.295, 9.937, 1.404], [2.756, 2.827, 4.121], [7.412, 8.98, 7.101], [0.686, 2.151, 2.171], [10.105, 0.384, 0.38], [2.485, 1.867, 10.633], [4.542, 5.455, 6.774], [9.008, 10.627, 8.705], [2.869, 7.507, 9.426], [4.94, 2.669, 2.429], [6.302, 7.13, 8.61], [7.488, 7.217, 0.267], [1.656, 10.743, 4.092], [10.21, 3.259, 4.409], [4.65, 0.915, 4.352], [10.25, 0.699, 5.031], [4.378, 5.767, 1.939], [0.219, 7.48, 6.302], [3.82, 2.971, 7.793], [0.355, 9.214, 9.56], [7.301, 4.648, 9.65], [6.48, 4.528, 1.095], [0.731, 6.079, 8.517], [0.442, 1.053, 8.981], [7.622, 6.273, 6.618], [1.055, 3.612, 9.532], [9.611, 4.436, 7.386], [8.857, 8.58, 4.731], [5.379, 0.736, 7.541], [10.476, 7.642, 1.157], [4.078, 9.119, 3.63], [0.54, 5.615, 2.791], [10.023, 9.877, 3.036], [2.756, 7.686, 6.861], [8.662, 6.186, 2.58], [9.128, 7.269, 8.192], [0.273, 9.834, 7.141], [8.191, 1.345, 3.122], [3.613, 0.232, 2.04], [6.889, 9.974, 9.926], [9.312, 5.892, 4.881], [3.721, 6.503, 4.424], [7.374, 3.535, 4.43], [6.703, 1.655, 0.832], [4.763, 8.203, 1.13], [2.831, 0.192, 8.024], [6.579, 3.56, 7.37], [8.639, 1.845, 7.036], [6.112, 10.466, 2.487]], "Si": [[0.874, 6.681, 1.606], [4.69, 10.571, 3.187], [4.322, 2.45, 3.902], [5.83, 4.514, 10.374], [4.334, 10.547, 8.393], [10.601, 10.417, 8.609], [0.598, 5.136, 9.814], [7.575, 7.523, 7.741]], "Ti": [[10.303, 9.545, 1.279], [9.672, 6.102, 6.788], [9.778, 4.817, 3.404], [2.205, 9.511, 2.848]]}}, "run_times": ["melt and quench on the learned potential PET-MAD-S 1.6 (with VASP's single points, to correct its pressure), 6 runs (98 to 101 atoms): 15,199 to 15,792 s each on 4 vCPUs (AMD EPYC).", "r²SCAN+rVV10 relaxation in VASP, 6 runs (98 to 101 atoms): 283 to 3,759 s each on 16 vCPUs (AMD EPYC, Intel Xeon).", "r²SCAN response to a field in VASP, 4 runs (98 to 101 atoms): 942 to 2,234 s each on 16 vCPUs (AMD EPYC, Intel Xeon).", "r²SCAN+rVV10 force constants in VASP, 4 runs (98 to 101 atoms): 640 to 841 s each on 16 vCPUs (AMD EPYC).", "r²SCAN+rVV10 elastic constants in VASP, 6 runs (98 to 101 atoms): 1,051 to 1,876 s each on 16 vCPUs (AMD EPYC, Intel Xeon).", "HSE06 levels in VASP, 4 runs (98 to 101 atoms): 140 to 418 s each on 16 vCPUs (AMD EPYC, Intel Xeon).", "r²SCAN optical spectrum in VASP, 4 runs (98 to 101 atoms): 543 to 1,079 s each on 16 vCPUs (AMD EPYC)."]}